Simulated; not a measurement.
{"formula": "IrTe2", "space_group": "C2/m", "property": "phonon-limited electrical resistivity", "method": {"name": "Harmonic phonons and their coupling to the electrons by linear response in r²SCAN, without spin–orbit coupling, and then the Boltzmann equation, whose result our own script scales to the converged plasma energy", "program": "dft", "known_error": "In our tests it gave 0.35 to 1.6 times the measured resistivities of 37 compounds, and typically 0.85 times."}, "notes": ["The mesh of phonons stands for a supercell 12 Å wide. The electrons' smearing of 0.4 eV, with which the phonons were calculated, can hide a weak charge-density wave. For the sums over the Fermi surface, the phonons and their coupling were interpolated onto a much denser mesh.", "The resistivity that is given without an axis is the inverse of the conductivity's mean over directions, the mean free path is a mean too, and the plasma energy a root mean square.", "Spin–orbit coupling is left out, which may matter with Ir.", "In our tests on 20 superconductors, λ in r²SCAN was typically 1.5 times the value inferred from experiment."], "values": {"resistivity_300K_microohm_cm": 30, "principal_resistivity_300K_microohm_cm": [21, 25, 86], "directions_of_principal_resistivity": ["along b", "at 41° to c", "at 42° to a"], "resistivity_rise_300K_percent_per_K": 0.35, "resistivity_77K_microohm_cm": 5.3, "resistivity_of_8nm_wire_along_best_of_three_axes_300K_microohm_cm": 62, "current_weighted_mean_free_path_300K_nm": 20, "drude_lifetime_300K_fs": 37, "electronic_thermal_conductivity_by_wiedemann_franz_300K_W_per_m_K": 24, "plasma_energy_eV": 2.1, "principal_plasma_energy_eV": [1.3, 2.3, 2.5], "directions_of_principal_plasma_energy": ["at 41° to a", "along b", "at 40° to c"], "root_mean_square_fermi_speed_1e6_m_per_s": 0.49, "states_of_both_spins_at_fermi_level_per_eV_per_atom": 0.17, "electron_phonon_coupling_lambda": 0.11, "transport_electron_phonon_coupling": 0.11, "phonon_energy_below_which_half_of_the_transport_coupling_lies_meV": 14, "phonon_energy_below_which_half_of_the_resistivity_at_77K_lies_meV": 12}, "measured": ["Measured on IrTe2 (P-3m1): plasma energy 4.84 eV (roughly, in the basal plane, at 300 K, by optical reflectance, on a single crystal).", "Measured on IrTe2 (P-3m1): plasma energy 4.84 eV (single crystal, in the basal plane, 300 K, reflectance).", "Measured: resistivity 120 μΩ cm (polycrystal, 300 K, PPMS resistivity)."], "structure": {"cell": {"a": 20.057, "b": 4.028, "c": 5.405, "beta": 90.35}, "sites": [["Ir", "2a", 0, 0, 0], ["Ir", "4i", 0.3406, 0, 0.5025], ["Te", "4i", 0.1209, 0, 0.2132], ["Te", "4i", 0.2193, 0, 0.7376], ["Te", "4i", 0.4558, 0, 0.2785]], "relaxed_in": "r²SCAN", "starting_structure": "a calculated one from the Materials Project"}, "ground_state": {"method": "r²SCAN", "program": "dft", "energy_above_hull_meV_per_atom": 0, "magnetic_order": "none"}, "notes_on_the_results": {"notes": ["In μΩ cm, the resistivity is 1207 times the transport coupling, λ_tr, over the square of the plasma energy in eV, times 0.97 for how fully 300 K excites the phonons, and times 1.00 for the rest: the current favours the states that scatter least, and the bands change within kT of the Fermi level. The rise with temperature and the value at 77 K are by Ziman's formula, which at 77 K lay 10 to 80% above the full Boltzmann equation in our tests.", "The wire is a square one along b, the best of three directions at right angles, whose walls scatter every electron diffusely. Wires in other directions may differ: in our two tests on cubic metals, they gave up to 7% more in NiAl, and about twice as much in ReO₃.", "The mean free path isn't scaled to the converged plasma energy, and its convergence with the mesh for the Fermi surface wasn't checked. With an eighth of the points on the mesh for the Fermi surface, the resistivity comes out within 1%, and changes by up to 2% along single directions, and the wire's differs by under 1%. The full mesh's density of states is within 3% of the converged one. The phonons' own mesh wasn't refined. The phonons were calculated directly at none of the wavevectors that would double the primitive cell, so an instability there could be missed."]}, "run_times": {"this_property": ["r²SCAN single point (9 atoms, 48 k-points): 10 s on 4 vCPUs (Intel Xeon).", "r²SCAN single point (9 atoms, 400 k-points): 11 s on 16 vCPUs (Intel Xeon).", "r²SCAN relaxation (9 atoms, 200 k-points, 4 steps): 13 s on 16 vCPUs (Intel Xeon).", "r²SCAN DFPT electron–phonon coupling with its ground state, Boltzmann resistivity and Eliashberg equations (9 atoms, 243 k-points, 9-point q-mesh, 4,608-point fine k- and q-mesh): 49 min on 60 vCPUs (Intel Xeon).", "Together these used 49 vCPU-hours."]}}